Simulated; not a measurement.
{"formula": "GdPdBi", "space_group": "F-43m", "property": "the elastic constants, and the bulk, shear and Young's moduli, in a hybrid", "method": {"name": "small strains in a hybrid, starting from the crystal as relaxed in B3LYP", "program": "dft", "run_in": "B3LYP", "in_general": "The crystal is strained slightly along each independent direction, in the hybrid that relaxed it and its own magnetic order. Each cell's atoms are relaxed on a coarse k-mesh, and r²SCAN's change of stress on a fine one corrects for that, except in a magnetic or correlated insulator, or where a strain nearly closes r²SCAN's gap. The moduli are Hill's means at 0 K. The DFT code relaxes the crystal and each strained cell's atoms, and gives the stresses. Our own scripts combine them and fit the constants.", "caveats": ["Those differ slightly, which adds to the error of any difference between the runs, and can by itself fail a check."]}, "caution": "Some of these results are doubtful; see the notes after them.", "structure": {"cell": {"a": 6.829}, "sites": [["Gd", "4a", 0, 0, 0], ["Pd", "4c", 0.25, 0.25, 0.25], ["Bi", "4b", 0.5, 0.5, 0.5]], "relaxed_in": "B3LYP", "starting_structure": "a calculated one from the Materials Project"}, "values": {"bulk_modulus_in_GPa": 74, "shear_modulus_in_GPa": 35, "Young's_modulus_in_GPa": 90}, "notes_on_the_results": {"notes": ["The DFT code strained the relaxed crystal in B3LYP. Its largest moment is 7.06 μB. Its stresses are corrected for a coarse k-mesh by runs of r²SCAN. r²SCAN has next to no gap there, so that correction is rough. With unscreened exchange a metal's shear constants may be further off.", "Elastic constants in GPa (atoms relaxed under strains of about 2%, averaged over magnetic domains): C₁₁ = 117, C₁₂ = 52.3, C₄₄ = 36.7.", "A polycrystal, by Hill's mean: bulk modulus 73.8 GPa, shear modulus 34.9 GPa, Young's modulus 90.4 GPa, Poisson's ratio 0.30.", "With 108 k-points on the coarse mesh in place of 64, the bulk and shear moduli are 74.4 and 35.1 GPa, and single strains' stiffnesses move by up to 2%.", "Held at the hybrid's lattice and not its own, and with its atoms relaxed, r²SCAN gives a bulk modulus of 68.1 GPa and a shear modulus of 35.4 GPa."], "on_the_method": {"caveats": ["The DFT code strained the relaxed crystal in B3LYP. Its largest moment is 7.06 μB. Its stresses are corrected for a coarse k-mesh by runs of r²SCAN.", "r²SCAN has next to no gap there, so that correction is rough. With unscreened exchange a metal's shear constants may be further off.", "With 108 k-points on the coarse mesh in place of 64, the bulk and shear moduli are 74.4 and 35.1 GPa, and single strains' stiffnesses move by up to 2%."]}}, "run_times": {"this_calculation": ["r²SCAN relaxation in a fixed cell for the elastic constants, 5 runs (6 atoms, 14×14×14 k-mesh, spin-polarised): from 4.6 min to 8.7 min (both of those: 3 steps) on 16 vCPUs, summing to 31 min.", "B3LYP relaxation in a fixed cell for the elastic constants, 4 runs (6 atoms, 64 k-points, spin-polarised): from 34 s (2 steps) to 47 s (3 steps) on 16 vCPUs (AMD EPYC), summing to 2.6 min.", "B3LYP relaxation in a fixed cell for the elastic constants (6 atoms, 64 k-points, spin-polarised, 3 steps): 7.5 min on 16 vCPUs (AMD EPYC).", "r²SCAN single point for the elastic constants, 9 runs (6 atoms, spin-polarised): from 6 s (64 k-points) to 11 s (108 k-points) on 4 vCPUs (AMD EPYC), summing to 82 s.", "r²SCAN single point for the elastic constants, 5 runs (6 atoms, 14×14×14 k-mesh, spin-polarised): 65 to 94 s each on 16 vCPUs, summing to 7.1 min.", "B3LYP single point for the elastic constants (6 atoms, 108 k-points, spin-polarised): 4.1 min on 16 vCPUs (Intel Xeon).", "B3LYP single point for the elastic constants, 3 runs (6 atoms, 108 k-points, spin-polarised): 43 to 48 s each on 16 vCPUs (AMD EPYC), summing to 2.3 min.", "Together these used 15 vCPU-hours."]}}